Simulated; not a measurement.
{"formula": "Sc6Ir5Cu", "space_group": "Cmmm", "property": "Mössbauer parameters", "of": {"nucleus": "193Ir"}, "method": {"name": "r²SCAN", "program": "dft", "known_error": "These runs use's own PAW data, which differ from the ground state's."}, "notes": ["Spin–orbit coupling is left out, which can move the gradients at and beside Ir. In our tests it moved some heavy elements' by next to nothing, and Bi's in Bi₂Se₃ by over half."], "caution": "Some of these results are doubtful; see the notes after them.", "structure": {"cell": {"a": 4.559, "b": 13.689, "c": 6.387}, "sites": [["Sc", "4k", 0, 0, 0.2507], ["Sc", "8n", 0, 0.3332, 0.2512], ["Ir", "2b", 0.5, 0, 0], ["Ir", "4i", 0, 0.167, 0], ["Ir", "4j", 0, 0.1654, 0.5], ["Cu", "2c", 0.5, 0, 0.5]], "relaxed_in": "r²SCAN", "starting_structure": "a calculated one from the Alexandria database"}, "values": {"sites": {"Ir1": {"isomer_shift_mm_per_s": 1.53, "quadrupole_splitting_mm_per_s": -0.29, "Vzz_1e21_V_per_m2": -1.88, "asymmetry": 0.09, "Vzz_axis": "along c"}, "Ir2": {"isomer_shift_mm_per_s": 0.99, "quadrupole_splitting_mm_per_s": -0.49, "Vzz_1e21_V_per_m2": -3.18, "asymmetry": 0.04, "Vzz_axis": "along c"}, "Ir3": {"isomer_shift_mm_per_s": 1.68, "quadrupole_splitting_mm_per_s": null}}, "mean_isomer_shift_mm_per_s": 1.37}, "ground_state": {"method": "r²SCAN", "program": "dft", "energy_above_hull_meV_per_atom": 4, "magnetic_order": "none"}, "notes_on_the_results": {"notes": ["The parameters are for atoms at rest. Velocities are for the γ ray of 73 keV. The splitting has the sign of eQVzz, for the ground level's tabulated quadrupole moment Q of +751 mb (Stone, IAEA, INDC(NDS)-0833, 2021). A site's number counts its element's sites in the structure's order.", "At Ir1, a coarser mesh of k-points changes the quadrupole splitting by 0.04 mm/s.", "At Ir2, a coarser mesh of k-points changes the quadrupole splitting by 0.06 mm/s.", "At Ir3 the quadrupole splitting comes out as 0.17 mm/s in size. That isn't given as a value, since a coarser mesh of k-points changes it by 0.12 mm/s.", "By Löwdin's projections in the DFT code, Ir1's d orbitals hold 8.14 electrons, and dxy + dx²−y² − (dxz + dyz)/2 − dz² is −0.05, with z along the axis of Vzz; Ir2's d orbitals hold 8.12 electrons, and dxy + dx²−y² − (dxz + dyz)/2 − dz² is +0.01, with z along the axis of Vzz. These counts move charge from anions to cations, so they compare only between sites with like neighbours, and to about 0.03 electron. A positive imbalance makes Vzz more positive, but uneven p orbitals, which aren't counted, often outweigh it.", "The isomer shift is against Ir metal, from the density at the nucleus by a straight line that is fitted to the measured shifts of 7 sites. So few sites make the known error itself unsure, and five of them are complex ions, which we calculated in salts of our own choice."]}, "run_times": {"this_property": ["r²SCAN single point with electric field gradients (12 atoms, 960 k-points): 2.5 min on 4 vCPUs (Intel Xeon).", "r²SCAN single point with electric field gradients on a coarser k-mesh as a check (12 atoms, 432 k-points): 56 s on 4 vCPUs (Intel Xeon).", "r²SCAN single point (12 atoms, 432 k-points): 94 s on 4 vCPUs (Intel Xeon).", "Together these used 20 vCPU-minutes."]}}